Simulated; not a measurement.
{"formula": "Ti2PdC", "space_group": "Cmcm", "property": "plasma frequency and Fermi velocity", "method": {"name": "r²SCAN", "program": "The DFT code and BoltzTraP2 26.3.1", "known_error": "In our tests on 28 metals, its plasma frequencies missed the measured ones by 13% in the median and were mostly too high, most of all in the magnets Fe and FeSn, at 1.7 and 2.6 times the measured."}, "notes": ["BoltzTraP2 interpolated the bands from 6130 irreducible k-points. The sums over the Fermi surface are at 300 K, without spin–orbit coupling. The plasma frequency is Drude's, unscreened. All electrons are taken to have one mean free path λ, which isn't calculated. Correlations that make electrons heavier are left out."], "values": {"plasma_frequency_eV": 2.9, "rms_fermi_velocity_1e5_m_per_s": 2.48, "resistivity_times_mean_free_path_1e-16_ohm_m2": 16.3, "lowest_plasma_frequency_eV": 2.33, "highest_plasma_frequency_eV": 3.71, "resistivity_times_mean_free_path_along_best_axis_1e-16_ohm_m2": 10.7, "resistivity_times_mean_free_path_along_worst_axis_1e-16_ohm_m2": 25.2}, "structure": {"cell": {"a": 2.967, "b": 16.111, "c": 4.382}, "sites": [["Ti", "4c", 0, 0.105, 0.25], ["Ti", "4c", 0, 0.2876, 0.25], ["Pd", "4c", 0, 0.4524, 0.25], ["C", "4c", 0, 0.697, 0.25]], "relaxed_in": "r²SCAN", "starting_structure": "a calculated one from the Alexandria database"}, "ground_state": {"method": "r²SCAN", "program": "dft", "energy_above_hull_meV_per_atom": 45, "magnetic_order": "none"}, "notes_on_the_results": {"notes": ["The plasma frequency is 3.71 eV along a, 2.44 along c and 2.33 along b, with a root mean square of 2.90. On their own k-mesh, these sums have 0.68 states per eV and atom at the Fermi level.", "The resistivity times λ is 10.7 × 10⁻¹⁶ Ω m² along a, 19.6 along c and 25.2 along b, with a harmonic mean of 16.3."]}, "run_times": {"this_property": ["r²SCAN single point with band energies (8 atoms, 450 k-points, bands at 170 k-points): 41 s on 4 vCPUs (Intel Xeon).", "r²SCAN single point with band energies, 12 runs (8 atoms, 450 k-points): from 6 s to 28 s (both of those: bands at 320 k-points) on 16 vCPUs, summing to 3.4 min.", "BoltzTraP2, band interpolation and Boltzmann transport, 4 runs (8 atoms, 6 bands): from 5 s (170 irreducible k-points) to 24 s (2,189 irreducible k-points) on 4 vCPUs (AMD EPYC), summing to 39 s.", "BoltzTraP2, band interpolation and Boltzmann transport (8 atoms, 6 bands, 6,130 irreducible k-points): 2.1 min on 32 vCPUs (AMD EPYC).", "Together these used 2.1 vCPU-hours."]}}